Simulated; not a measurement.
{"formula": "LaRhAs", "space_group": "P-6m2", "property": "electric field gradients and quadrupole couplings", "method": {"name": "r²SCAN", "program": "dft", "known_error": "In our tests on 74 crystals, 83 quadrupole couplings of various elements lay typically 10% from the measured ones, and within 25% four times in five, though small ones can be far off."}, "notes": ["The gradients are for atoms at rest. Vzz is the tensor's principal value of largest size. A coupling is the size of eQVzz/h, for the isotope's tabulated quadrupole moment Q (Stone, IAEA, INDC(NDS)-0833, 2021)."], "caution": "Some of these results are doubtful; see the notes after them.", "structure": {"cell": {"a": 4.277, "c": 4.18}, "sites": [["La", "1a", 0, 0, 0], ["Rh", "1d", "1/3", "2/3", 0.5], ["As", "1f", "2/3", "1/3", 0.5]], "relaxed_in": "r²SCAN", "starting_structure": "a calculated one from the Alexandria database"}, "values": {"sites": {"La": {"Vzz_1e21_V_per_m2": -5.35, "asymmetry": 0.0, "isotope": "139La", "quadrupole_coupling_size_MHz": 26.6, "highest_NQR_line_MHz": 5.71}, "Rh": {"Vzz_1e21_V_per_m2": 11.4, "asymmetry": 0.0}, "As": {"Vzz_1e21_V_per_m2": -3.59, "asymmetry": 0.0, "Vzz_axis": "along c", "isotope": "75As", "quadrupole_coupling_size_MHz": 27.0, "highest_NQR_line_MHz": 13.5}}}, "ground_state": {"method": "r²SCAN", "program": "dft", "energy_above_hull_meV_per_atom": 34, "magnetic_order": "none"}, "notes_on_the_results": {"notes": ["By Löwdin's projections, As's p orbital along the axis of Vzz holds 1.32 electrons, and the two across it 1.21 each on average. These counts move charge from anions to cations, so they compare only between sites with like neighbours, and to about 0.03 electron. In our tests an imbalance of under 0.2 electron followed the gradient poorly.", "At La and Rh, a coarser mesh of k-points may change the gradient by up to a quarter, or by 0.04 × 10²¹ V/m² where it is small.", "The remaining notes are on the crystal's structure and ground state.", "The crystal lies 34 meV per atom above another structure of this formula, a measured one (COD 1532308) in space group I4_1md."]}, "run_times": {"this_property": ["r²SCAN single point with electric field gradients (3 atoms, 18,252 k-points): 30 s on 16 vCPUs (Intel Xeon).", "r²SCAN single point with electric field gradients (3 atoms, 7,220 k-points): 38 s on 4 vCPUs (Intel Xeon).", "r²SCAN single point (3 atoms, 16×16×16 k-mesh): 29 s on 4 vCPUs (Intel Xeon).", "Together these used 12 vCPU-minutes."]}}